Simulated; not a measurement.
{"formula": "NiNb2O6", "space_group": "P4_2/mnm", "property": "surface energy and band edges", "of": {"face": "(1 0 0)", "termination": "3 O, with NiNb2 at 0.94 Å beneath it as cut"}, "method": {"name": "r²SCAN+U (U = 2.4 eV on Ni) on a slab, with HSE06 for the band edges that are marked so", "program": "dft", "known_error": "Magnets with a gap are untested, and on ten faces of other crystals ionisation energies were on average 0.8 eV too low in r²SCAN and 0.4 eV off in HSE06, and up to 1.7 and 1.1 too low. No slab in those tests had a U."}, "notes": ["The slab was started in the crystal's magnetic order, and no other was tried at the face.", "The band edges are the crystal's own, and leave out the face's states in the gap.", "The moments are sizes, for each element's outermost atoms, however deep those lie. Each is within a sphere whose radius is about 0.4 of its atom's shortest bond, so a change in that bond at the face changes the value by that alone.", "The cut breaks 9.3 Nb–O (1.99 Å) and 4.6 Ni–O (2.07 Å) bonds per nm², for the two new faces together.", "With a U, the d or f electrons at a face may have several states, and no other was sought.", "The slab is bare and stoichiometric. A learned potential (PET-OMat) chose its cut and starting positions, from which r²SCAN+U relaxed it, with its middle held. A reconstruction may have been missed.", "The remaining notes are on the crystal's structure and ground state.", "In our tests on oxides of divalent Mn or Ni, the gap in r²SCAN with a U was mostly too narrow, by up to 1.8 eV.", "r²SCAN+U can choose the wrong magnetic order, or give one to a crystal that really has none."], "caution": "Some of these results are doubtful; see the notes after them.", "structure": {"cell": {"a": 4.733, "c": 9.098}, "sites": [["Ni", "2a", 0, 0, 0], ["Nb", "4e", 0, 0, 0.3315], ["O", "4f", 0.3097, 0.3097, 0], ["O", "8j", 0.2976, 0.2976, 0.3262]], "relaxed_in": "r²SCAN+U (U = 2.4 eV on Ni)", "starting_structure": "a calculated one from the Materials Project", "slab": {"atoms": 108, "thickness_A": 28.4, "surface_cell": {"a": 4.73, "b": 9.1, "gamma": 90.0}}}, "values": {"surface_energy_J_per_m2": 1.09, "ionisation_energy_eV": 8.13, "electron_affinity_eV": 5.5, "ionisation_energy_hse06_eV": 8.88, "electron_affinity_hse06_eV": 5.3, "gap_at_face_eV": 2.34, "filled_surface_states_above_valence_top_eV": 0.29, "tensile_surface_stress_averaged_over_directions_N_per_m": -0.2, "outer_atoms_move_out_from_slab_middle_A": {"O": 0.07}, "moment_within_spheres_of_topmost_atoms_μB": {"Ni": 1.68}, "their_moment_within_spheres_in_the_crystal_μB": {"Ni": 1.7}}, "ground_state": {"method": "r²SCAN+U", "program": "dft", "energy_above_hull_meV_per_atom": 30, "magnetic_order": "antiferromagnetic"}, "notes_on_the_results": {"notes": ["Relaxed in a learned potential, the crystal itself gains a little by distorting, which may have lowered this surface energy by up to 0.10 J/m².", "The remaining notes are on the crystal's structure and ground state.", "The crystal lies 30 meV per atom above another structure of this formula, a measured one (COD 2002316) in space group Pbcn."]}, "run_times": {"this_property": ["The learned potential PET-OMat, first guess at the structure, which DFT may not use (36 atoms): 9 s on 4 vCPUs (Intel Xeon).", "The learned potential PET-OMat, screening and relaxations of candidate slabs, 4 runs: from 93 s (at most 96 atoms, 1 face) to 10 min (at most 200 atoms, 9 faces) on 16 vCPUs, summing to 17 min.", "r²SCAN+U relaxation in a fixed cell, 2 runs (spin-polarised, cell with vacuum): 7 s (72 atoms, 8 k-points, 7 steps) and 10 s (144 atoms, 4 k-points, 5 steps) on one H100 GPU.", "r²SCAN+U single point, 3 runs (spin-polarised): from 46 s (36 atoms, 48 k-points) to 3.5 min (72 atoms, 15 k-points, cell with vacuum) on 4 vCPUs, summing to 5.3 min.", "r²SCAN+U single point (144 atoms, 6 k-points, spin-polarised, cell with vacuum): 8 s on one H100 GPU.", "r²SCAN+U relaxation in a fixed cell, 4 runs (spin-polarised, cell with vacuum): from 89 s (72 atoms, 8 k-points, 5 steps) to 8.1 min (216 atoms, 4 k-points, 8 steps) on 16 vCPUs (AMD EPYC), summing to 18 min.", "r²SCAN+U single point, 8 runs (spin-polarised): from 20 s (36 atoms, 45 k-points) to 7.0 min (216 atoms, 6 k-points, cell with vacuum) on 16 vCPUs (AMD EPYC), summing to 18 min.", "r²SCAN+U single point with band energies, 4 runs (spin-polarised): from 24 s (36 atoms, 45 k-points, bands at 1 k-point) to 17 min (216 atoms, 6 k-points, bands at 12 k-points, cell with vacuum) on 16 vCPUs (AMD EPYC), summing to 30 min.", "HSE06 single point with band energies (36 atoms, 45 k-points, bands at 4 k-points, spin-polarised): 98 s on 32 vCPUs (AMD EPYC).", "HSE06 single point, 3 runs (spin-polarised, cell with vacuum): from 4.7 min (72 atoms, 6 k-points) to 8.8 min (144 atoms, 2 k-points) on 16 vCPUs (AMD EPYC), summing to 19 min.", "Together these used 28 vCPU-hours and 25 s of an H100.", "These runs were for 3 cuts of its faces together."]}}